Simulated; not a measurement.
{"formula": "Au4InSb", "space_group": "Cm", "property": "optical response and colour of a metal", "method": {"name": "r²SCAN", "program": "dft", "known_error": "In our tests on 21 metals, its reflectance near 633 nm missed the measured one by 4 percentage points in the median, but by 19 to 28 in copper, TiN and AuAl₂, and in an earlier test by 38 in VN."}, "notes": ["The spectrum is that of independent particles, without local fields or spin–orbit coupling. The free electrons' damping isn't calculated, but taken as 0.1 eV. The transitions between bands are smeared by 0.1 eV, and their lifetimes, which would smooth peaks and dips, are left out.", "A reflectance is a flat surface's at normal incidence, and the colour is that of its mirror reflection in daylight. They and ε are means over polarisations. The film is free-standing and has that mean ε, and the sunlight is AM1.5G. The sphere is far smaller than the wavelength, and a value for a range is a mean over photon energy.", "r²SCAN puts the filled d bands of Au too high, so any transitions from them begin too low, in a true metal by some tenths of an eV.", "The lowest plasmon is taken as the first energy at which ε₁ rises through zero with an ε₂ under 2, or under 5 if that zero is sharp. The strongest peak of energy loss can lie far higher. Over 8 eV ε₁ often grazes zero, so the plasmon can be many eV wide, and another zero could have counted. Its energy hasn't been tested against measurement."], "caution": "The crystal's structure or ground state is in some doubt; see the notes after the results.", "values": {"unscreened_plasma_energy_of_free_electrons_eV": 5.65, "least_unscreened_plasma_energy_over_polarisations_eV": 3.2, "polarisation_of_plasmon_and_onset": "in the direction in which the crystal conducts best", "lowest_plasmon_eV": 10.49, "interband_onset_eV": null, "reflectance_percent": {"450 nm": 69, "550 nm": 67, "633 nm": 70, "650 nm": 70}, "permittivity_at_633_nm": {"ε1": -14, "ε2": 21}, "interband_ε2": {"0.5 eV": 51, "0.75 eV": 40, "1 eV": 45, "1.25 eV": 55, "1.5 eV": 37, "2 eV": 20, "3 eV": 7.8, "5 eV": 4.8}, "plasmonic_quality_−ε1/ε2_at_633_nm": 0.68, "colour_CIELAB": {"L*": 86, "a*": 2, "b*": -1, "C*": 2}, "sunlight_absorbed_by_an_opaque_piece_percent": 29, "daylight_through_a_10_nm_film_percent": 21, "width_of_hyperbolic_range_eV": 0.0, "absorption_of_a_small_sphere_in_water_um2_per_um3": {"400 to 700 nm": 15, "700 to 1350 nm": 3.0}, "mean_interband_ε2_from_800_to_2500_nm": 46}, "structure": {"cell": {"a": 8.109, "b": 4.73, "c": 7.67, "beta": 115.53}, "sites": [["Au", "2a", 0, 0, 0], ["Au", "2a", 0.0676, 0, 0.386], ["Au", "2a", 0.4184, 0, 0.4225], ["Au", "2a", 0.5966, 0, 0.8471], ["In", "2a", 0.6811, 0, 0.252], ["Sb", "2a", 0.2305, 0, 0.7777]], "relaxed_in": "r²SCAN", "starting_structure": "a calculated one from the Alexandria database"}, "ground_state": {"method": "r²SCAN", "program": "dft", "energy_above_hull_meV_per_atom": 47, "magnetic_order": "none"}, "notes_on_the_results": {"notes": ["The free electrons' plasma energy is 5.65 eV (6.5 at 3° from a, 6.5 at 3° from b and 3.2 perpendicular to the ab plane). The plasmon is given for light polarised in the direction in which the crystal conducts best. With the transitions between bands, the lowest plasmon lies at 10.49 eV, where that polarisation's ε₁ rises through zero and ε₂, with the free electrons' part, is 1.7.", "Up to 8 eV, the mean ε₂ of the transitions between bands has local peaks of 52 at 0.4 eV and 58 at 1.2 eV. For light polarised in the direction in which the crystal conducts best, the ε₂ of the transitions between bands is already over 1 at 0.3 eV, the lowest energy that is looked at, so no onset is given. A clear window, in which it stays under 1 just above the plasmon, is looked for only where the plasmon lies under 5 eV.", "At 633 nm, depending on the polarisation, the reflectance runs from 67 to 72%, a contrast of 4 points by the unrounded values.", "The absorption of a small sphere of it in water has no strong, clear peak between 0.5 and 5 eV, but rises to 103 μm² per μm³ by 5 eV. The sphere's plasmon needs ε₁ near −3.5 and a small ε₂.", "From 0.34 eV to 1.23 eV, ε₁ is negative for one polarisation and positive for another. But to count as hyperbolic it has to be larger in size than ε₂ in both, and no such range is 0.05 eV wide. Within that stretch it comes nearest at 0.80 eV, where ε is −39 + 38i at 5° from a and 25 + 55i perpendicular to the ab plane.", "The remaining notes are on the crystal's structure and ground state.", "The crystal's relaxation moved far from the starting structure.", "The crystal's relaxation began in space group P1 with 6 atoms in the primitive cell, and ended within 0.03 Å of the higher symmetry of space group Cm."]}, "run_times": {"this_property": ["r²SCAN single point with independent-particle optics (6 atoms, 450 k-points, 91 bands, k·p interpolation between the k-points): 82 s on 16 vCPUs (AMD EPYC)."]}}